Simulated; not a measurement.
{"title": "Ligand's swap with surface hydrogen, on Ge(100)-(2×1), with one H on each dimer atom: SiH₂(NEt₂)₂ swaps NEt₂ for the hydrogen of Ge–H", "sort": "ligand's swap with surface hydrogen", "process": "Steps of this sort occur in area-selective deposition. These molecules and this surface are one of many combinations that were calculated for comparison, and need not be a working process.", "equation": "Ge–H* + SiH₂(NEt₂)₂ → Ge–NEt₂* + SiH₃(NEt₂)", "notation": "A star marks what is bound to the surface. NEt₂ is diethylamido.", "surface": "Ge(100)-(2×1), with one H on each dimer atom", "molecules": ["SiH₂(NEt₂)₂, bis(diethylamino)silane (BDEAS)"], "series": [{"series": "on several surfaces: SiH₂(NEt₂)₂ swaps NEt₂ for the hydrogen of X–H", "what_changes": "the surface", "here": "Ge(100)-(2×1), with one H on each dimer atom"}, {"series": "on Ge(100)-(2×1), with one H on each dimer atom: SiH₂L₂ swaps L for the hydrogen of Ge–H", "what_changes": "the ligand L", "here": "NEt₂"}], "method": {"slab": "The slab was cut from the bulk crystal, with 7 atomic layers and an H-capped back. The lowest 2 layers and their H are held. The cell has r²SCAN+rVV10's own lattice constants. For this record DFT relaxed all but the 32 held atoms of the slab's 80 (Ge₅₆H₂₄), in a periodic cell of 11.31 by 11.31 Å at 90° (1.28 nm²) that is 30 Å high.", "dft": "Plane-wave PAW DFT in our DFT code, with a cutoff of 510 eV (around which the plane waves fade out), a 2×2 mesh of k-points shifted from Γ by 0.5 and 0.5 of a step, Gaussian smearing of 0.01 eV and a dipole correction. Each gas is one molecule in a box, at the same cutoff. Structures were converged on r²SCAN+rVV10's own forces, to 0.03 eV/Å unless a doubt says otherwise, by our optimiser, in which a learned potential only chooses the next point. Each energy is then a single point with a search for lower electronic states, magnetic ones included. The values in HSE06-D3(BJ), rev-vdW-DF2, RPBE and ωB97M-V are such single points on r²SCAN+rVV10's structures, and not those methods' own minima or saddles. RPBE has no dispersion term, so can put a state that dispersion binds, as it does a large adsorbed molecule, far too high.", "search": "Paths were searched with the potential PET-MAD (PET-MAD-S 1.6, learned from r²SCAN without spin), with D3(BJ) added. From 2 choices of reacting atoms it relaxed 198 poses with the bonds half made, tried to climb from 10 of them to saddles, and drove the bonds from 20 other starts, and found 7 paths, repeats included. A second learned potential made 117 further searches for saddles and relaxed 200 poses of the adsorbed gas. 5 of the lowest paths were then tried in DFT. The record gives one that runs downhill from the gas if there is one, and otherwise the lowest, preferring those without side reactions. Each saddle has a negative curvature in DFT, and was followed down on both sides. A lower path, or another reaction altogether, may exist. Any barrier between the gas and the path's start wasn't searched for in DFT.", "zero_point_terms": "They are harmonic, from the vibrations of 17 atoms at and around the reacting bonds, with all the others held. Each is for r²SCAN+rVV10's own states, and needn't suit a method whose value is between others. None is given for a value whose free molecule isn't wholly among those atoms.", "warnings": "The optimiser's points go through the program's interface for dynamics, which can warn of a trajectory's energy whenever the search jumps to an unrelated structure. A real change of electronic state at a given structure shows against its single point, and is then listed as a doubt."}, "known_errors": ["This sort of step hasn't been checked against measurements. Where 17 of our saddles' energies from the gas were set against experiments, mostly for small molecules on silicon and metals, r²SCAN+rVV10 was off by 0.38 eV on average (70% of their mean size), and too low in 16. On the same structures the error was 0.30 eV (55%) in rev-vdW-DF2, 0.28 eV (51%) in RPBE.", "In 97 random steps of this kind, searched with one potential, a second search with twice the tries found a path more than 0.1 eV lower, or one with no barrier, in 16, where barriers averaged 0.9 eV. Three slower ones hadn't ended, and neither search can find a mechanism that wasn't among its routes.", "On our structures, mostly of non-metals, VASP's single points repeated 133 of r²SCAN+rVV10's barriers to 0.008 eV on average (1% of their mean size), and 159 reaction energies to 0.012 eV (1%). A finer k-mesh moved such values by under 0.01 eV on average (under 1%), and by 0.17 eV at most.", "Energies are electronic ones, extrapolated to no smearing, with no zero-point, thermal or entropy terms and no spin–orbit coupling. They hold for this slab and coverage, and the slab's size wasn't varied for this case."], "doubts": ["Some of these results are doubtful; see the notes after them."], "reacting_bonds": {"site_and_mechanism": "at a GeH bonded to three Ge", "bonds_to_form": ["Ge50–N101", "Si81–H74"], "bonds_to_break": ["Ge50–H74"], "bonds_free_to_break_or_stay": ["Si81–N101"]}, "outcome": "Two saddles were found on the path.", "values": [{"quantity": "barrier", "definition": "The energy of saddle 1 less that of the adsorbed complex. It's the path's largest rise from a minimum to a later saddle. The path itself starts 0.10 eV above the latter, and no barrier between those two was calculated.", "eV": {"r²SCAN+rVV10": 1.42, "HSE06-D3(BJ)": 1.5, "rev-vdW-DF2": 1.38, "RPBE": 1.94, "ωB97M-V": 1.67}, "agreement": "The slab's 4 methods with dispersion span 0.29 eV, or 20% of r²SCAN+rVV10's value.", "zero_point_term_to_add_eV": {"r²SCAN+rVV10": -0.01}}, {"quantity": "saddle's energy from the gas", "definition": "The energy of saddle 1 less that of the reactants apart. It's negative where the saddle lies below the gas's level.", "eV": {"r²SCAN+rVV10": 0.8, "HSE06-D3(BJ)": 0.68, "rev-vdW-DF2": 0.8, "RPBE": 2.44, "ωB97M-V": 0.89}, "agreement": "The slab's 4 methods with dispersion agree on the sign, and span 0.21 eV, or 26% of r²SCAN+rVV10's value. RPBE, without dispersion, has the same sign as r²SCAN+rVV10."}, {"quantity": "reverse barrier", "definition": "The energy of saddle 1 less that of the path's end. It's the largest such rise on the way back from the path's end.", "eV": {"r²SCAN+rVV10": 0.75, "HSE06-D3(BJ)": 0.86, "rev-vdW-DF2": 0.76, "RPBE": 1.04, "ωB97M-V": 0.98}, "agreement": "The slab's 4 methods with dispersion span 0.23 eV, or 31% of r²SCAN+rVV10's value.", "zero_point_term_to_add_eV": {"r²SCAN+rVV10": 0.02}}, {"quantity": "largest rise", "definition": "Each method's own largest rise from one state to a later one, between the reactants and the products, among the states that it calculated. In r²SCAN+rVV10 it's from the adsorbed complex to saddle 1.", "eV": {"r²SCAN+rVV10": 1.42, "HSE06-D3(BJ)": 1.5, "rev-vdW-DF2": 1.38, "RPBE": 2.44, "ωB97M-V": 1.67}, "agreement": "The slab's 4 methods with dispersion span 0.29 eV, or 20% of r²SCAN+rVV10's value.", "zero_point_term_to_add_eV": {"r²SCAN+rVV10": -0.01}}, {"quantity": "adsorption energy", "definition": "The energy of the adsorbed complex less that of the reactants apart. It's negative where the gas binds, before it reacts. Only places near the reacting sites were searched.", "eV": {"r²SCAN+rVV10": -0.62, "HSE06-D3(BJ)": -0.82, "rev-vdW-DF2": -0.58, "RPBE": 0.5, "ωB97M-V": -0.78}, "agreement": "The slab's 4 methods with dispersion agree on the sign, and span 0.24 eV, or 39% of r²SCAN+rVV10's value. RPBE, without dispersion, has the opposite sign to r²SCAN+rVV10."}, {"quantity": "reaction energy", "definition": "The energy of the products apart less that of the reactants apart. It's negative where the step releases energy. The surface after was relaxed from this path's end, and may not be in its lowest form.", "eV": {"r²SCAN+rVV10": 0.53, "HSE06-D3(BJ)": 0.46, "rev-vdW-DF2": 0.51, "RPBE": 1.05, "ωB97M-V": 0.5}, "agreement": "The slab's 4 methods with dispersion agree on the sign, and span 0.07 eV, or 13% of r²SCAN+rVV10's value. RPBE, without dispersion, has the same sign as r²SCAN+rVV10."}, {"quantity": "reaction energy before anything leaves", "definition": "The energy of the path's end less that of the reactants apart.", "eV": {"r²SCAN+rVV10": 0.05, "HSE06-D3(BJ)": -0.18, "rev-vdW-DF2": 0.04, "RPBE": 1.4, "ωB97M-V": -0.09}, "agreement": "The slab's 4 methods with dispersion disagree on the sign, and span 0.23 eV. RPBE, without dispersion, has the same sign as r²SCAN+rVV10."}, {"quantity": "desorption energy of what leaves", "definition": "The energy of the products apart less that of the path's end. It includes the surface's relaxation afterwards, and no barrier to it was searched for.", "eV": {"r²SCAN+rVV10": 0.48, "HSE06-D3(BJ)": 0.63, "rev-vdW-DF2": 0.47, "RPBE": -0.36, "ωB97M-V": 0.6}, "agreement": "The slab's 4 methods with dispersion agree on the sign, and span 0.16 eV, or 33% of r²SCAN+rVV10's value. RPBE, without dispersion, has the opposite sign to r²SCAN+rVV10."}], "notes": ["Where two minima follow each other on the path, the saddle between them wasn't located. They can differ in conformation or in bonding.", "A separate search over sites and conformers found no product of this equation alone that lies more than 0.05 eV below this path's.", "No rate is given, since the barrier or the vibrations that were calculated don't support one."], "states": {"about": "All of these are r²SCAN+rVV10's, unless a key names another method. An atom's number is its place in the cell, and a bonded neighbour is any atom within about 1.3 times the sum of the covalent radii, which at a saddle can be a mere contact. Energies count from the surface before the step, with any arriving gas far away. An imaginary wavenumber is from DFT's curvature along a direction that the optimiser's model gave, so its size is a lower limit. Stiff vibrations are the harmonic ones above 1300 cm⁻¹, of the atoms around the reacting bonds alone. Bader's charges are left out where their basins were doubtful, and on a slab with covalent bonds between like atoms, where their signs can mislead. Löwdin's are on another scale, and are too positive by the electrons that their orbitals miss, as their mean shows. A slab's gap and edges are those of the whole thin slab at its k-points, surface states and underside included, so they aren't the material's own. Those points omit Γ, so they can overstate even the slab's gap, and serve only to compare states. Where a molecule has no bound empty level, its LUMO is a state of its box. The dipole is the whole cell's, and is positive where its positive end is on top.", "in_order": [{"state": "the surface before the step", "is": "a minimum", "lengths_Å": {"Ge50–H74": 1.54}, "stiff_vibrations_per_cm": [2048, 2056], "bonded_neighbours_Å": {"Ge50": "H74 1.54, Ge42 2.45, Ge47 2.45, Ge53 2.50", "H74": "Ge50 1.54"}, "loewdin_charges_e": {"Ge50": 0.1, "H74": -0.02, "mean of all atoms": 0.03}, "gap_eV": {"r²SCAN+rVV10": 1.39, "HSE06-D3(BJ)": 1.79}, "band_edges_from_the_vacuum_eV": {"r²SCAN+rVV10": {"highest_filled": -4.93, "lowest_empty": -3.54}, "HSE06-D3(BJ)": {"highest_filled": -5.11, "lowest_empty": -3.32}}, "dipole_e_Å": -0.01}, {"state": "the arriving gas", "is": "a molecule of SiC₈H₂₂N₂", "lengths_Å": {"Si81–N101": 1.71}, "bonded_neighbours_Å": {"Si81": "H82 1.49, H83 1.49, N86 1.71, N101 1.71", "N101": "C100 1.45, C102 1.46, Si81 1.71"}, "loewdin_charges_e": {"Si81": 1.07, "N101": -0.5, "mean of all atoms": 0.04}, "homo_lumo_gap_eV": {"r²SCAN+rVV10": 4.79, "HSE06-D3(BJ)": 5.14}}, {"state": "the adsorbed complex", "is": "a minimum off the path, the lowest that was found with the gas whole, which may lie at another site", "energy_eV": -0.62, "lengths_Å": {"Si81–N101": 1.72, "Si81–H76": 2.77, "Si81–Ge52": 3.92}, "bonded_neighbours_Å": {"Ge52": "H76 1.54, Ge45 2.44, Ge44 2.45, Ge49 2.49", "H76": "Ge52 1.54", "Si81": "H83 1.49, H82 1.49, N86 1.71, N101 1.72", "N101": "C102 1.45, C100 1.46, Si81 1.72"}, "loewdin_charges_e": {"Ge52": 0.1, "H76": -0.03, "Si81": 1.05, "N101": -0.49, "mean of all atoms": 0.03}, "gap_eV": {"r²SCAN+rVV10": 1.39, "HSE06-D3(BJ)": 1.79}, "dipole_e_Å": 0.23}, {"state": "the path's start", "is": "a minimum", "energy_eV": -0.52, "lengths_Å": {"Ge50–N101": 3.92, "Si81–H74": 2.66, "Ge50–H74": 1.53, "Si81–N101": 1.73}}, {"state": "saddle 1", "is": "a saddle", "energy_eV": 0.8, "lengths_Å": {"Ge50–N101": 2.08, "Si81–H74": 1.77, "Ge50–H74": 1.77, "Si81–N101": 1.89}, "angles_deg": {"H74–Ge50–N101": 77, "Si81–N101–Ge50": 92, "Ge50–H74–Si81": 108, "N101–Si81–H74": 82}, "imaginary_wavenumber_per_cm": 37, "bonded_neighbours_Å": {"Ge50": "H74 1.77, N101 2.08, Ge47 2.45, Ge42 2.45, Ge53 2.74", "H74": "Ge50 1.77, Si81 1.77", "Si81": "H82 1.50, H83 1.50, H74 1.77, N86 1.74, N101 1.89", "N101": "C100 1.49, C102 1.49, Si81 1.89, Ge50 2.08"}, "loewdin_charges_e": {"Ge50": 0.35, "H74": -0.17, "Si81": 0.91, "N101": -0.37, "mean of all atoms": 0.03}, "gap_eV": {"r²SCAN+rVV10": 1.42, "HSE06-D3(BJ)": 1.82}, "dipole_e_Å": 0.51}, {"state": "intermediate 1", "is": "a minimum", "energy_eV": 0.6, "lengths_Å": {"Ge50–N101": 1.99, "Si81–H74": 1.55, "Ge50–H74": 2.82, "Si81–N101": 2.02}}, {"state": "saddle 2", "is": "a saddle", "energy_eV": 0.64, "lengths_Å": {"Ge50–N101": 1.96, "Si81–H74": 1.52, "Ge50–H74": 2.92, "Si81–N101": 2.16}, "angles_deg": {"H74–Ge50–N101": 64, "Si81–N101–Ge50": 106, "Ge50–H74–Si81": 90, "N101–Si81–H74": 94}, "imaginary_wavenumber_per_cm": 53, "bonded_neighbours_Å": {"Ge50": "N101 1.96, Ge47 2.46, Ge42 2.47, Ge53 2.52", "H74": "Si81 1.52", "Si81": "H82 1.50, H83 1.51, H74 1.52, N86 1.77, N101 2.16", "N101": "C100 1.49, C102 1.49, Ge50 1.96, Si81 2.16"}, "loewdin_charges_e": {"Ge50": 0.35, "H74": -0.18, "Si81": 0.8, "N101": -0.35, "mean of all atoms": 0.03}, "gap_eV": {"r²SCAN+rVV10": 1.33, "HSE06-D3(BJ)": 1.81}, "dipole_e_Å": 0.18}, {"state": "intermediate 2", "is": "a minimum", "energy_eV": 0.33, "lengths_Å": {"Ge50–N101": 1.88, "Si81–H74": 1.48, "Ge50–H74": 4.81, "Si81–N101": 4.08}}, {"state": "the path's end", "is": "a minimum", "energy_eV": 0.05, "lengths_Å": {"Ge50–N101": 1.83, "Si81–H74": 1.49, "Ge50–H74": 6.68, "Si81–N101": 6.61}, "bonded_neighbours_Å": {"Ge50": "N101 1.83, Ge47 2.46, Ge42 2.46, Ge53 2.53", "H74": "Si81 1.49", "Si81": "H83 1.48, H82 1.49, H74 1.49, N86 1.71", "N101": "C100 1.45, C102 1.45, Ge50 1.83"}, "loewdin_charges_e": {"Ge50": 0.39, "H74": -0.14, "Si81": 0.85, "N101": -0.41, "mean of all atoms": 0.03}, "gap_eV": {"r²SCAN+rVV10": 1.4, "HSE06-D3(BJ)": 1.8}, "dipole_e_Å": 0.22}, {"state": "the surface after the step", "is": "a minimum", "lengths_Å": {"Ge50–N101": 1.83}, "bonded_neighbours_Å": {"Ge50": "N101 1.83, Ge42 2.46, Ge47 2.46, Ge53 2.54", "N101": "C102 1.45, C100 1.45, Ge50 1.83"}, "loewdin_charges_e": {"Ge50": 0.39, "N101": -0.41, "mean of all atoms": 0.03}, "gap_eV": {"r²SCAN+rVV10": 1.4, "HSE06-D3(BJ)": 1.8}, "band_edges_from_the_vacuum_eV": {"r²SCAN+rVV10": {"highest_filled": -4.66, "lowest_empty": -3.26}, "HSE06-D3(BJ)": {"highest_filled": -4.86, "lowest_empty": -3.06}}, "dipole_e_Å": 0.18}, {"state": "the leaving gas", "is": "a molecule of SiC₄H₁₃N", "lengths_Å": {"Si81–H74": 1.48}, "stiff_vibrations_per_cm": [2149, 2213, 2229], "bonded_neighbours_Å": {"H74": "Si81 1.48", "Si81": "H82 1.48, H74 1.48, H83 1.49, N86 1.72"}, "loewdin_charges_e": {"H74": -0.11, "Si81": 0.83, "mean of all atoms": 0.04}, "homo_lumo_gap_eV": {"r²SCAN+rVV10": 5.11, "HSE06-D3(BJ)": 5.46}}]}, "structures": {"about": "Positions in Å of the reacting groups and the atoms that hold them, with the vacuum along +z. The slab is periodic in its plane, so two bonded atoms may be printed a cell apart. The minima and saddles are r²SCAN+rVV10's.", "the path's start": "Ge42 7.15 6.99 14.00; Ge47 9.98 9.81 14.00; Ge50 9.03 7.94 15.24; Ge53 10.79 6.18 15.24; H74 8.66 8.30 16.68; Si81 7.35 10.07 18.17; H82 6.22 9.23 17.68; H83 8.07 10.75 17.06; C84 6.47 11.09 21.59; C85 5.82 11.04 20.21; N86 6.72 11.36 19.11; C87 7.25 12.71 19.07; C88 6.19 13.79 18.91; H89 7.31 10.40 21.64; H90 6.83 12.09 21.83; H91 5.75 10.81 22.36; H92 5.42 10.03 20.04; H93 4.95 11.71 20.19; H94 7.86 12.93 19.96; H95 7.93 12.76 18.22; H96 5.53 13.84 19.78; H97 5.57 13.60 18.03; H98 6.66 14.77 18.80; C99 7.67 7.10 20.54; C100 7.96 7.51 19.10; N101 8.35 8.91 18.98; C102 9.76 9.15 19.26; C103 10.08 10.60 19.58; H104 6.83 7.66 20.94; H105 8.53 7.28 21.19; H106 7.43 6.03 20.60; H107 8.75 6.87 18.68; H108 7.07 7.33 18.49; H109 10.06 8.53 20.11; H110 10.37 8.82 18.40; H111 9.53 10.94 20.45; H112 11.15 10.71 19.77; H113 9.83 11.26 18.74", "saddle 1": "Ge42 7.11 6.94 13.99; Ge47 10.02 9.87 13.99; Ge50 8.78 8.19 15.27; Ge53 10.71 6.25 15.31; H74 7.52 9.40 15.58; Si81 7.62 9.85 17.29; H82 6.33 9.08 17.32; H83 8.57 10.86 16.70; C84 6.68 10.26 21.10; C85 6.22 10.41 19.66; N86 7.29 10.77 18.73; C87 7.97 12.02 19.05; C88 7.04 13.22 19.20; H89 7.51 9.56 21.19; H90 7.01 11.22 21.52; H91 5.86 9.90 21.73; H92 5.78 9.47 19.31; H93 5.41 11.16 19.61; H94 8.58 11.91 19.96; H95 8.67 12.22 18.23; H96 6.39 13.13 20.07; H97 6.41 13.33 18.31; H98 7.63 14.13 19.31; C99 8.02 7.06 19.37; C100 8.17 7.12 17.86; N101 8.80 8.37 17.34; C102 10.19 8.54 17.86; C103 10.35 9.52 19.01; H104 7.42 7.89 19.74; H105 8.99 7.08 19.88; H106 7.52 6.13 19.64; H107 8.77 6.27 17.51; H108 7.19 7.03 17.40; H109 10.55 7.56 18.15; H110 10.82 8.87 17.03; H111 9.70 9.29 19.85; H112 11.39 9.49 19.34; H113 10.14 10.54 18.69", "saddle 2": "Ge42 7.15 6.99 14.07; Ge47 9.99 9.83 14.07; Ge50 9.08 7.90 15.30; Ge53 10.85 6.11 15.20; H74 6.84 9.58 16.12; Si81 7.47 9.78 17.49; H82 6.73 8.73 18.27; H83 8.70 10.55 17.08; C84 6.14 10.84 20.90; C85 5.75 10.83 19.43; N86 6.85 11.07 18.52; C87 7.52 12.35 18.69; C88 6.59 13.57 18.63; H89 6.92 10.10 21.09; H90 6.50 11.81 21.23; H91 5.28 10.58 21.53; H92 5.32 9.85 19.18; H93 4.94 11.56 19.26; H94 8.06 12.39 19.65; H95 8.27 12.44 17.91; H96 5.87 13.57 19.45; H97 6.03 13.61 17.69; H98 7.18 14.49 18.71; C99 8.27 6.60 19.22; C100 8.24 6.85 17.72; N101 8.84 8.13 17.24; C102 10.18 8.41 17.84; C103 10.17 9.19 19.15; H104 7.77 7.40 19.77; H105 9.29 6.49 19.60; H106 7.74 5.67 19.41; H107 8.74 6.00 17.22; H108 7.21 6.86 17.38; H109 10.72 7.46 17.96; H110 10.75 8.99 17.11; H111 9.59 8.69 19.93; H112 11.20 9.28 19.50; H113 9.78 10.19 19.01", "the path's end": "Ge42 7.14 6.99 14.02; Ge47 9.98 9.83 14.01; Ge50 8.97 8.01 15.30; Ge53 10.77 6.22 15.29; H74 2.59 11.76 17.79; Si81 2.08 12.42 19.03; H82 0.92 11.59 19.47; H83 3.15 12.38 20.06; C84 -0.67 15.00 18.75; C85 0.46 14.35 17.98; N86 1.63 14.05 18.80; C87 2.25 15.18 19.50; C88 2.72 16.30 18.58; H89 -0.98 14.38 19.59; H90 -0.39 15.98 19.14; H91 -1.53 15.16 18.09; H92 0.11 13.41 17.54; H93 0.75 14.99 17.13; H94 1.56 15.59 20.24; H95 3.10 14.79 20.06; H96 1.89 16.74 18.02; H97 3.45 15.94 17.86; H98 3.17 17.10 19.17; C99 6.04 8.32 17.54; C100 7.45 7.76 17.70; N101 8.48 8.50 16.99; C102 9.23 9.51 17.72; C103 8.68 10.93 17.58; H104 5.76 8.37 16.48; H105 5.96 9.33 17.95; H106 5.30 7.69 18.05; H107 7.71 7.73 18.77; H108 7.45 6.72 17.36; H109 9.25 9.22 18.78; H110 10.27 9.49 17.39; H111 7.67 11.00 17.98; H112 9.31 11.64 18.13; H113 8.66 11.23 16.53"}, "notes_on_the_results": {"doubts": ["Another proposed path, which might be lower, came to nothing in DFT. The path has a hump, at which no saddle was found."]}, "run_times": ["search for the step's paths with the learned potential PET-MAD and D3(BJ) (113 atoms): 6,197 s on 16 vCPUs (AMD EPYC).", "first guesses at the step's saddles with the learned potential PET-MAD and D3(BJ) (113 atoms): 464 s on 16 vCPUs (AMD EPYC).", "searches for saddles and their ends with a learned potential, and not DFT, 3 runs (113 atoms): 2 to 351 s each on one shared H100.", "turning groups about their bonds, with no energies: 3 s on 4 vCPUs (AMD EPYC).", "relaxations with a learned potential, and not DFT, 2 runs (94 to 113 atoms): 24 to 26 s each on one shared H100.", "checks of the proposed structures with the learned potential PET-MAD and D3(BJ), 2 runs (113 atoms): 85 to 239 s each on 8 vCPUs (AMD EPYC, Intel Xeon).", "r²SCAN+rVV10 relaxation in our DFT code, with the learned potential PET-MAD choosing the steps, 10 runs (80 to 113 atoms): 62 to 445 s each on 16 vCPUs (AMD EPYC, Intel Xeon).", "r²SCAN+rVV10 single point in our DFT code, with a search for lower electronic states, 16 runs (80 to 113 atoms): 179 to 452 s each on 16 vCPUs (AMD EPYC, Intel Xeon, Intel Xeon 6975P-C, Intel Xeon Platinum 8375C, Intel Xeon Platinum 8488C).", "r²SCAN+rVV10 relaxation of a molecule in our DFT code, with the learned potential PET-MAD choosing the steps (33 atoms): 35 s on 16 vCPUs (AMD EPYC).", "r²SCAN+rVV10 single point of a molecule in our DFT code, with a search for lower electronic states (33 atoms): 39 s on 16 vCPUs (AMD EPYC).", "r²SCAN+rVV10 search for saddles and their ends in our DFT code, with the learned potential PET-MAD choosing the steps, 2 runs (113 atoms): 7,328 to 17,708 s each on 16 vCPUs (Intel Xeon).", "search for the lowest product with the learned potential PET-MAD and D3(BJ) (113 atoms): 485 s on 16 vCPUs (AMD EPYC).", "r²SCAN+rVV10 relaxation of a molecule in our DFT code, with the learned potential PET-MAD choosing the steps (19 atoms): 128 s on 8 vCPUs (Intel Xeon).", "r²SCAN+rVV10 single point of a molecule in our DFT code, with a search for lower electronic states (19 atoms): 130 s on 8 vCPUs (Intel Xeon).", "rev-vdW-DF2 single point of a molecule in our DFT code, with a search for lower electronic states (33 atoms): 30 s on 16 vCPUs (AMD EPYC).", "RPBE single point of a molecule in our DFT code, with a search for lower electronic states (33 atoms): 17 s on 16 vCPUs (AMD EPYC).", "HSE06-D3(BJ) single point of a molecule in our DFT code, with a search for lower electronic states (33 atoms): 14 s on one H200.", "ωB97M-V single point of a molecule in our DFT code, with a search for lower electronic states (33 atoms): 18 s on one H200.", "rev-vdW-DF2 single point of a molecule in our DFT code, with a search for lower electronic states (19 atoms): 94 s on 8 vCPUs (Intel Xeon).", "RPBE single point of a molecule in our DFT code, with a search for lower electronic states (19 atoms): 64 s on 8 vCPUs (Intel Xeon).", "HSE06-D3(BJ) single point of a molecule in our DFT code, with a search for lower electronic states (19 atoms): 55 s on 8 vCPUs (Intel Xeon).", "ωB97M-V single point of a molecule in our DFT code, with a search for lower electronic states (19 atoms): 249 s on 8 vCPUs (Intel Xeon).", "rev-vdW-DF2 single point in our DFT code, with a search for lower electronic states (80 atoms): 116 s on 16 vCPUs (Intel Xeon).", "RPBE single point in our DFT code, with a search for lower electronic states (80 atoms): 105 s on 16 vCPUs (AMD EPYC).", "HSE06-D3(BJ) single point in our DFT code, with a search for lower electronic states (80 atoms): 20 s on one H200.", "ωB97M-V single point in our DFT code, with a search for lower electronic states (80 atoms): 57 s on one H100.", "rev-vdW-DF2 single points on 5 structures in our DFT code, with a search for lower electronic states (113 atoms): 832 s on 16 vCPUs (Intel Xeon 6975P-C).", "RPBE single points on 5 structures in our DFT code, with a search for lower electronic states (113 atoms): 596 s on 16 vCPUs (Intel Xeon).", "HSE06-D3(BJ) single points on 5 structures in our DFT code, with a search for lower electronic states (113 atoms): 119 s on one H100.", "ωB97M-V single points on 5 structures in our DFT code, with a search for lower electronic states (113 atoms): 326 s on one H100.", "r²SCAN+rVV10 force constants by finite differences in our DFT code, 7 runs (33 to 113 atoms): 548 to 3,305 s each on 16 vCPUs (AMD EPYC, AMD EPYC 9755, Intel Xeon, Intel Xeon 6975P-C).", "r²SCAN+rVV10 force constants by finite differences in our DFT code (19 atoms): 309 s on 8 vCPUs (Intel Xeon)."]}